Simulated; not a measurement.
{"series": "AlN with 4 Mg on cation sites and 2 X on cation sites, in a cell of 48 formula units, stress-free", "what_changes": "the element X", "about": "These values are gathered from the members' own records, and the series may have further members that aren't given here. A pair of members is compared in the methods that have both. The methods disagree on it if two put it in opposite orders, each by more than any stated margin, and it's otherwise too close to tell if one is within that margin. Signs are counted likewise. A percentage is null where the mean size is within the margin. Agreement between methods doesn't show that they're right.", "quantities": [{"quantity": "the rock salt phase's energy over the wurtzite phase's, in meV per formula unit", "methods_and_checks": ["DFT, from structures that the learned potential PET-MAD proposed. Each semilocal functional has its own relaxations, and any other method is a single point on those of r²SCAN+rVV10. Rock salt's cations are always quasi-random. The nearest checks against measurements follow, for r²SCAN+rVV10. The dopant's share past which rock salt is lower than wurtzite, against where it first appears in films: 33% off on 4 values (mark 25%). This missed our marks. It's 49% against 35 to 40% in AlScN, 37% against 58% in ZnMgO, and 19% against 30% in AlCrN."], "members": [{"member": "Ta", "r²SCAN+rVV10": 249.6, "r²SCAN": 292.1, "PBEsol": 164.2, "LDA": 147.9, "HSE06": 244.2}, {"member": "V", "r²SCAN+rVV10": 260.8, "r²SCAN": 302.9, "PBEsol": 174.5, "LDA": 156.0, "HSE06": 264.3}], "agreement": {"margin": 2.0, "all methods": {"on_each_member's_sign": {"agree": 2, "disagree": 0}, "on_each_pair's_order": {"agree": 1, "disagree": 0}}, "r²SCAN against r²SCAN+rVV10": {"on_each_member's_sign": {"agree": 2, "disagree": 0}, "on_each_pair's_order": {"agree": 1, "disagree": 0}, "mean_difference": 42.3, "mean_absolute_difference_as_percent_of_the_mean_size": 16.6, "mean_absolute_difference_in_changes_between_members_as_percent_of_their_mean_size": 3.6}, "PBEsol against r²SCAN+rVV10": {"on_each_member's_sign": {"agree": 2, "disagree": 0}, "on_each_pair's_order": {"agree": 1, "disagree": 0}, "mean_difference": -85.9, "mean_absolute_difference_as_percent_of_the_mean_size": 33.6, "mean_absolute_difference_in_changes_between_members_as_percent_of_their_mean_size": 8.0}, "LDA against r²SCAN+rVV10": {"on_each_member's_sign": {"agree": 2, "disagree": 0}, "on_each_pair's_order": {"agree": 1, "disagree": 0}, "mean_difference": -103.0, "mean_absolute_difference_as_percent_of_the_mean_size": 40.5, "mean_absolute_difference_in_changes_between_members_as_percent_of_their_mean_size": 27.7}, "HSE06 against r²SCAN+rVV10": {"on_each_member's_sign": {"agree": 2, "disagree": 0}, "on_each_pair's_order": {"agree": 1, "disagree": 0}, "mean_difference": -0.95, "mean_absolute_difference_as_percent_of_the_mean_size": 1.7, "mean_absolute_difference_in_changes_between_members_as_percent_of_their_mean_size": 79.5}}}, {"quantity": "the wurtzite phase's gap, in eV", "methods_and_checks": ["DFT, from structures that the learned potential PET-MAD proposed. Each semilocal functional has its own relaxations, and any other method is a single point on those of r²SCAN+rVV10. The gap counts a defect's level. The nearest checks against measurements follow. The HSE06 gap, against AlScN, AlBN, AlYN and ZnMgO films: 12% off on 13 values (mark 10%); the changes are 39% off; 7 of 8 go the right way. This missed our marks."], "members": [{"member": "Ta", "r²SCAN+rVV10": 3.35, "r²SCAN": 3.37, "PBEsol": 2.92, "LDA": 2.9, "HSE06": 4.24}, {"member": "V", "r²SCAN+rVV10": 1.85, "r²SCAN": 1.85, "PBEsol": 1.58, "LDA": 1.57, "HSE06": 2.85}], "agreement": {"margin": 0.03, "all methods": {"on_each_member's_sign": {"agree": 2, "disagree": 0}, "on_each_pair's_order": {"agree": 1, "disagree": 0}}, "r²SCAN against r²SCAN+rVV10": {"on_each_member's_sign": {"agree": 2, "disagree": 0}, "on_each_pair's_order": {"agree": 1, "disagree": 0}, "mean_difference": 0.01, "mean_absolute_difference_as_percent_of_the_mean_size": 0.4, "mean_absolute_difference_in_changes_between_members_as_percent_of_their_mean_size": 1.3}, "PBEsol against r²SCAN+rVV10": {"on_each_member's_sign": {"agree": 2, "disagree": 0}, "on_each_pair's_order": {"agree": 1, "disagree": 0}, "mean_difference": -0.35, "mean_absolute_difference_as_percent_of_the_mean_size": 13.5, "mean_absolute_difference_in_changes_between_members_as_percent_of_their_mean_size": 10.7}, "LDA against r²SCAN+rVV10": {"on_each_member's_sign": {"agree": 2, "disagree": 0}, "on_each_pair's_order": {"agree": 1, "disagree": 0}, "mean_difference": -0.365, "mean_absolute_difference_as_percent_of_the_mean_size": 14.0, "mean_absolute_difference_in_changes_between_members_as_percent_of_their_mean_size": 11.3}, "HSE06 against r²SCAN+rVV10": {"on_each_member's_sign": {"agree": 2, "disagree": 0}, "on_each_pair's_order": {"agree": 1, "disagree": 0}, "mean_difference": 0.945, "mean_absolute_difference_as_percent_of_the_mean_size": 36.3, "mean_absolute_difference_in_changes_between_members_as_percent_of_their_mean_size": 7.3}}}, {"quantity": "the barrier to uniform reversal by the layered hexagonal structure, in meV per formula unit", "methods_and_checks": ["DFT, from structures that the learned potential PET-MAD proposed. Each semilocal functional has its own relaxations, and any other method is a single point on those of r²SCAN+rVV10. A barrier is its top over the starting state, so it leaves out the larger climb from any lower structure on the way. Barriers have no measured values. The nearest checks against measurements follow, for r²SCAN+rVV10. The steepest slope of a uniform reversal's energy against its polarisation, in stress-free cells, against alloy films' coercive fields: 4.0 times as large on 9 values (mark 50%). This missed our marks. In clamped AlScN it's 6 times. Films switch by nuclei and moving walls. That slope's relative changes, against those of coercive fields: the changes are 39% off; 12 of 14 go the right way. This met our marks."], "members": [{"member": "Ta", "r²SCAN+rVV10": 174.4, "r²SCAN": 183.2, "PBEsol": 145.2, "LDA": 142.9, "HSE06": 172.3}, {"member": "V", "r²SCAN+rVV10": 176.9, "r²SCAN": 185.6, "PBEsol": 147.8, "LDA": 145.0, "HSE06": 178.6}], "agreement": {"margin": 2.0, "all methods": {"on_each_member's_sign": {"agree": 2, "disagree": 0}, "on_each_pair's_order": {"agree": 1, "disagree": 0}}, "r²SCAN against r²SCAN+rVV10": {"on_each_member's_sign": {"agree": 2, "disagree": 0}, "on_each_pair's_order": {"agree": 1, "disagree": 0}, "mean_difference": 8.75, "mean_absolute_difference_as_percent_of_the_mean_size": 5.0, "mean_absolute_difference_in_changes_between_members_as_percent_of_their_mean_size": 4.0}, "PBEsol against r²SCAN+rVV10": {"on_each_member's_sign": {"agree": 2, "disagree": 0}, "on_each_pair's_order": {"agree": 1, "disagree": 0}, "mean_difference": -29.2, "mean_absolute_difference_as_percent_of_the_mean_size": 16.6, "mean_absolute_difference_in_changes_between_members_as_percent_of_their_mean_size": 4.0}, "LDA against r²SCAN+rVV10": {"on_each_member's_sign": {"agree": 2, "disagree": 0}, "on_each_pair's_order": {"agree": 1, "disagree": 0}, "mean_difference": -31.7, "mean_absolute_difference_as_percent_of_the_mean_size": 18.0, "mean_absolute_difference_in_changes_between_members_as_percent_of_their_mean_size": 16.0}, "HSE06 against r²SCAN+rVV10": {"on_each_member's_sign": {"agree": 2, "disagree": 0}, "on_each_pair's_order": {"agree": 1, "disagree": 0}, "mean_difference": -0.2, "mean_absolute_difference_as_percent_of_the_mean_size": 1.1, "mean_absolute_difference_in_changes_between_members_as_percent_of_their_mean_size": 152.0}}}, {"quantity": "the barrier on the lowest free path found, in meV per formula unit", "methods_and_checks": ["DFT, from structures that the learned potential PET-MAD proposed. Each semilocal functional has its own relaxations, and any other method is a single point on those of r²SCAN+rVV10. A barrier is its top over the starting state, so it leaves out the larger climb from any lower structure on the way. On a free path the rows of atoms needn't reverse in step, so its barrier depends on the cell's size. The main method is r²SCAN+rVV10. The other methods have only the saddle that is highest in the main one. Barriers have no measured values. The nearest checks against measurements follow, for r²SCAN+rVV10. The steepest slope of a uniform reversal's energy against its polarisation, in stress-free cells, against alloy films' coercive fields: 4.0 times as large on 9 values (mark 50%). This missed our marks. In clamped AlScN it's 6 times. Films switch by nuclei and moving walls. That slope's relative changes, against those of coercive fields: the changes are 39% off; 12 of 14 go the right way. This met our marks."], "members": [{"member": "Ta", "r²SCAN+rVV10": 83.4, "r²SCAN": 80.1, "PBEsol": 80.8, "LDA": 83.9, "HSE06": 80.1}, {"member": "V", "r²SCAN+rVV10": 84.2, "r²SCAN": 80.9, "PBEsol": 81.7, "LDA": 84.9, "HSE06": 80.8}], "agreement": {"margin": 2.0, "all methods": {"on_each_member's_sign": {"agree": 2, "disagree": 0}, "on_each_pair's_order": {"agree": 0, "disagree": 0, "too_close_to_tell": 1}}, "r²SCAN against r²SCAN+rVV10": {"on_each_member's_sign": {"agree": 2, "disagree": 0}, "on_each_pair's_order": {"agree": 0, "disagree": 0, "too_close_to_tell": 1}, "mean_difference": -3.3, "mean_absolute_difference_as_percent_of_the_mean_size": 3.9, "mean_absolute_difference_in_changes_between_members_as_percent_of_their_mean_size": null}, "PBEsol against r²SCAN+rVV10": {"on_each_member's_sign": {"agree": 2, "disagree": 0}, "on_each_pair's_order": {"agree": 0, "disagree": 0, "too_close_to_tell": 1}, "mean_difference": -2.55, "mean_absolute_difference_as_percent_of_the_mean_size": 3.0, "mean_absolute_difference_in_changes_between_members_as_percent_of_their_mean_size": null}, "LDA against r²SCAN+rVV10": {"on_each_member's_sign": {"agree": 2, "disagree": 0}, "on_each_pair's_order": {"agree": 0, "disagree": 0, "too_close_to_tell": 1}, "mean_difference": 0.6, "mean_absolute_difference_as_percent_of_the_mean_size": 0.7, "mean_absolute_difference_in_changes_between_members_as_percent_of_their_mean_size": null}, "HSE06 against r²SCAN+rVV10": {"on_each_member's_sign": {"agree": 2, "disagree": 0}, "on_each_pair's_order": {"agree": 0, "disagree": 0, "too_close_to_tell": 1}, "mean_difference": -3.35, "mean_absolute_difference_as_percent_of_the_mean_size": 4.0, "mean_absolute_difference_in_changes_between_members_as_percent_of_their_mean_size": null}}}, {"quantity": "the polarisation that reverses by the layered hexagonal structure, in μC/cm²", "methods_and_checks": ["DFT, from structures that the learned potential PET-MAD proposed. Each semilocal functional has its own relaxations, and any other method is a single point on those of r²SCAN+rVV10. The nearest checks against measurements follow, for r²SCAN+rVV10. The polarisation, against the remanent one of AlScN, AlBN, AlYN, AlGdN, GaScN and ZnMgO films: 7% off on 15 values (mark 10%); the changes are 37% off; 6 of 6 go the right way. This met our marks."], "members": [{"member": "Ta", "r²SCAN+rVV10": 130.1, "r²SCAN": 129.9, "PBEsol": 128.9, "LDA": 130.8}, {"member": "V", "r²SCAN+rVV10": 131.6, "r²SCAN": 131.4, "PBEsol": 130.4, "LDA": 132.5}], "agreement": {"margin": 0.3, "all methods": {"on_each_member's_sign": {"agree": 2, "disagree": 0}, "on_each_pair's_order": {"agree": 1, "disagree": 0}}, "r²SCAN against r²SCAN+rVV10": {"on_each_member's_sign": {"agree": 2, "disagree": 0}, "on_each_pair's_order": {"agree": 1, "disagree": 0}, "mean_difference": -0.2, "mean_absolute_difference_as_percent_of_the_mean_size": 0.2, "mean_absolute_difference_in_changes_between_members_as_percent_of_their_mean_size": 0.0}, "PBEsol against r²SCAN+rVV10": {"on_each_member's_sign": {"agree": 2, "disagree": 0}, "on_each_pair's_order": {"agree": 1, "disagree": 0}, "mean_difference": -1.2, "mean_absolute_difference_as_percent_of_the_mean_size": 0.9, "mean_absolute_difference_in_changes_between_members_as_percent_of_their_mean_size": 0.0}, "LDA against r²SCAN+rVV10": {"on_each_member's_sign": {"agree": 2, "disagree": 0}, "on_each_pair's_order": {"agree": 1, "disagree": 0}, "mean_difference": 0.8, "mean_absolute_difference_as_percent_of_the_mean_size": 0.6, "mean_absolute_difference_in_changes_between_members_as_percent_of_their_mean_size": 13.3}}}]}